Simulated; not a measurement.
{"formula": "GaTaO4", "space_group": "C2/m", "property": "Seebeck coefficient against doping and temperature", "of": {"carriers": "holes"}, "method": {"name": "Boltzmann equation at a constant relaxation time, on HSE06's bands with spin–orbit coupling, as our own script fitted them to its levels and r²SCAN's", "program": "The DFT code and BoltzTraP2 26.3.1", "known_error": "In our only tests with gaps over 1 eV in r²SCAN, on three oxides and TiCoSb, whose gaps reach 2.2 eV, it fell short of all 14 measured coefficients, typically by a third."}, "notes": ["BoltzTraP2 interpolated the bands from 141 k-points that symmetry leaves distinct, and misses further points near the edges by about 2 meV.", "Each mass is that of one parabolic band with as many holes and the same conductivity or Seebeck coefficient.", "The values without an axis are for grains of all orientations side by side. In so low a symmetry the axes are the conductivity's principal ones, which are found anew at each doping and temperature.", "While one sign of carrier conducts, the coefficient depends on how the relaxation time changes with energy, and not on its length. The second set of values has scattering in proportion to the density of states, which in doped crystals missed measurements by more, nearly always falling short, and sometimes had the wrong sign.", "Doping only moves the Fermi level in the static crystal's bands, which is crude at 10²¹ per cm³. Phonon drag and polarons are left out, and whether the crystal can be so doped or so heated isn't calculated.", "The remaining notes are on the crystal's structure and ground state.", "In a wide-gap oxide of Ti, V, Nb, Ta, Mo or W, the gap in r²SCAN is typically 0 to 15% below the measured edge of absorption, by our tests."], "caution": "Some of these results are doubtful; see the notes after them.", "structure": {"cell": {"a": 12.487, "b": 3.753, "c": 6.683, "beta": 106.94}, "sites": [["Ga", "4i", 0.0938, 0, 0.1951], ["Ta", "4i", 0.1911, 0, 0.769], ["O", "4i", 0.0647, 0, 0.8818], ["O", "4i", 0.1259, 0, 0.4925], ["O", "4i", 0.2722, 0, 0.1543], ["O", "4i", 0.3556, 0, 0.7932]], "relaxed_in": "r²SCAN", "starting_structure": "a calculated one from the Alexandria database"}, "values": {"net_doping_per_cm3": [1e+18, 1e+19, 1e+20, 1e+21], "seebeck_coefficient_microvolt_per_K": {"300 K": [805, 606, 408, 212], "600 K": [856, 658, 459, 260], "900 K": [898, 700, 502, 304]}, "seebeck_coefficient_with_scattering_by_density_of_states_microvolt_per_K": {"300 K": [761, 562, 366, 183], "600 K": [866, 668, 470, 277], "900 K": [925, 727, 529, 334]}, "seebeck_coefficient_by_axis_microvolt_per_K": {"best conducting": {"300 K": [801, 603, 404, 207], "600 K": [835, 637, 438, 237], "900 K": [864, 665, 467, 268]}, "second": {"300 K": [804, 605, 408, 212], "600 K": [873, 675, 477, 280], "900 K": [930, 732, 534, 338]}, "third": {"300 K": [815, 617, 419, 221], "600 K": [872, 673, 475, 276], "900 K": [905, 707, 508, 310]}}, "conductivity_over_relaxation_time_1e18_per_ohm_m_s": {"300 K": [0.0027, 0.027, 0.27, 2.5], "600 K": [0.0018, 0.018, 0.18, 1.7], "900 K": [0.0015, 0.015, 0.15, 1.5]}, "conductivity_over_relaxation_time_by_axis_1e18_per_ohm_m_s": {"best conducting": {"300 K": [0.004, 0.04, 0.39, 3.6], "600 K": [0.0024, 0.024, 0.24, 2.3], "900 K": [0.0018, 0.018, 0.18, 1.7]}, "second": {"300 K": [0.0025, 0.025, 0.25, 2.3], "600 K": [0.0018, 0.018, 0.18, 1.7], "900 K": [0.0017, 0.017, 0.17, 1.7]}, "third": {"300 K": [0.0017, 0.017, 0.17, 1.6], "600 K": [0.0012, 0.012, 0.12, 1.2], "900 K": [0.0011, 0.011, 0.11, 1.1]}}, "fermi_level_below_the_valence_band_top_eV": {"300 K": [-0.19, -0.13, -0.07, 0.0], "600 K": [-0.43, -0.31, -0.19, -0.06], "900 K": [-0.68, -0.5, -0.32, -0.13]}, "conductivity_mass_in_electron_masses": {"300 K": [10, 10, 10, 11], "600 K": [15, 15, 16, 16], "900 K": [18, 18, 18, 19]}, "seebeck_mass_in_electron_masses": {"300 K": [11, 11, 11, 11], "600 K": [8.3, 8.3, 8.3, 8.0], "900 K": [7.6, 7.7, 7.7, 7.6]}, "highest_power_factor_over_relaxation_time_1e10_W_per_m_K2_s": {"300 K": 11, "600 K": 12, "900 K": 14}, "doping_at_that_power_factor_per_cm3": {"300 K": 1e+21, "600 K": 1e+21, "900 K": 1e+21}, "seebeck_coefficient_at_that_power_factor_microvolt_per_K": {"300 K": 212, "600 K": 260, "900 K": 304}, "gap_of_these_bands_eV": 5.42}, "ground_state": {"method": "r²SCAN", "program": "dft", "energy_above_hull_meV_per_atom": 58, "magnetic_order": "none"}, "notes_on_the_results": {"notes": ["The holes are so heavy that they may hop rather than move in bands, which the calculation assumes.", "The bands are r²SCAN's, corrected by a fit to HSE06's own levels at 44 k-points. Near the edges the fit misses a point that is left out of it by about 4 meV, on average.", "The bands have a gap of 5.42 eV, against a gap of 4.27 eV in r²SCAN with spin–orbit coupling.", "Within 0.3 eV of their top, the valence bands have maxima at a point near k = (0.99, 0.16, −0.5) (2 valleys), at a point near k = (0, 0.5, 0.5) (2 valleys, 0.02 eV lower), at the zone-boundary point k = (0.5, 0.5, −0.5) (2 valleys, 0.10 eV lower) and at a point near k = (0.99, 0.38, −0.5) (2 valleys, 0.24 eV lower). Here k is in the reciprocal axes of the conventional cell. Valleys with a barrier of under 15 meV between them count as one.", "The highest power factor is sought among the dopings of 10¹⁷ to 10²¹ per cm³ that give the coefficient the carriers' own sign, and leave the Fermi level within 0.5 eV of the gap. At 300, 600 and 900 K it is still rising at one of those limits.", "The remaining notes are on the crystal's structure and ground state.", "The crystal lies 58 meV per atom above another structure of this formula, one built by analogy with a form of InTaO₄, in space group P2/c."]}, "run_times": {"this_property": ["r²SCAN+SOC single point with band energies, 4 runs (12 atoms, 72 k-points): from 8 s (bands at 12 k-points) to 20 s (bands at 109 k-points) on 16 vCPUs (AMD EPYC), summing to 51 s.", "Gaussian-process model of a hybrid's correction to the bands, 3 runs: 1 s each on 4 vCPUs (Intel Xeon), summing to 3 s.", "HSE06+SOC single point with band energies, 2 runs (12 atoms, 30 k-points, light settings): 57 s (bands at 14 k-points) and 66 s (bands at 18 k-points) on 16 vCPUs (AMD EPYC).", "BoltzTraP2, band interpolation and Boltzmann transport (12 atoms, 10 bands, 141 irreducible k-points): 4 s on 4 vCPUs (Intel Xeon).", "BoltzTraP2, band interpolation and search for valleys (12 atoms, 10 bands, 141 irreducible k-points): 2 s on 4 vCPUs (Intel Xeon).", "Together these used 47 vCPU-minutes."]}}